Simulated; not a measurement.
{"formula": "Pb3O2(SeO3)", "space_group": "Cmc2_1", "property": "one free layer's structure and bands, and the energy to peel it off the crystal", "method": {"name": "r²SCAN+rVV10, with HSE06 for the gap that is marked so", "program": "dft", "known_error": "In our tests its exfoliation energies lay within the wide scatter of measurements for three crystals and 35% under the one measurement for a fourth, the gaps of 11 monolayers were on average a fifth narrower than tunnelling spectra give on a substrate (which itself narrows them), and the ionisation energies of three dichalcogenides were within 0.15 eV of the usual values on a substrate, so that with the narrow gaps their affinities came out 0.4 to 0.6 eV too large, while wide-gap BN's ionisation energy was 1.5 eV too small. Those tests were all without HSE06."}, "notes": ["X lies along the layer's a, and Y along its b.", "The layer's other figures leave out spin–orbit coupling.", "The layer was relaxed with about 14 Å of vacuum between its images, keeping its symmetry, and wasn't tested for distortions or unstable vibrations. Its cell is converged to about 0.3% by its stress, with any steps made between relaxations in fixed cells.", "The space group and the ground state are the bulk crystal's, as are the sizes of the errors in the later notes, though their warnings about the method hold for the layer too.", "The remaining notes are on the crystal's structure and ground state.", "The gap in r²SCAN+rVV10 is typically 20 to 30% too narrow, by our tests.", "With spin–orbit coupling a gap in r²SCAN+rVV10 is usually too narrow, so it needn't be nearer the real one than the gap without."], "caution": "Some of these results are doubtful; see the notes after them.", "structure": {"free_layer": {"layer_group_in_its_standard_setting": "pm2_1b", "cell": {"a": 5.676, "b": 10.549, "gamma": 90.0}, "columns": ["element", "x", "y", "height_Å"], "atoms": [["Pb", 0.471, 0.2599, -1.231], ["Pb", 0.471, 0.7401, -1.231], ["Pb", 0.999, 0.0, -1.197], ["Pb", 0.499, 0.0, 1.197], ["Pb", 0.971, 0.2599, 1.231], ["Pb", 0.971, 0.7401, 1.231], ["Se", 0.031, 0.5, -1.574], ["Se", 0.531, 0.5, 1.574], ["O", 0.2576, 0.5, -2.592], ["O", 0.1052, 0.3722, -0.558], ["O", 0.1052, 0.6278, -0.558], ["O", 0.7497, 0.1312, -0.038], ["O", 0.7497, 0.8688, -0.038], ["O", 0.2497, 0.1312, 0.038], ["O", 0.2497, 0.8688, 0.038], ["O", 0.6052, 0.3722, 0.558], ["O", 0.6052, 0.6278, 0.558], ["O", 0.7576, 0.5, 2.592]], "relaxed_in": "r²SCAN+rVV10"}, "bulk_crystal": {"cell": {"a": 10.523, "b": 10.64, "c": 5.728}, "sites": [["Pb", "4a", 0, 0.1182, 0], ["Pb", "8b", 0.2469, 0.1146, 0.4993], ["Se", "4a", 0, 0.3721, 0.5542], ["O", "4a", 0, 0.2198, 0.4664], ["O", "8b", 0.1284, 0.4308, 0.4063], ["O", "8b", 0.134, 0.0026, 0.2364]], "relaxed_in": "r²SCAN+rVV10", "starting_structure": "a measured one from the Crystallography Open Database"}}, "values": {"exfoliation_energy_meV_per_Å2": 39.7, "exfoliation_energy_meV_per_atom": 133, "exfoliation_energy_without_relaxing_the_layer_meV_per_Å2": 65.6, "layer_band_gap_eV": 3.56, "layer_gap_is_direct": null, "layer_least_direct_gap_eV": 3.57, "layer_least_direct_gap_at": "Y", "layer_band_gap_hse06_eV": 4.11, "layer_band_gap_with_spin_orbit_eV": 3.39, "layer_ionisation_energy_eV": 5.74, "layer_electron_affinity_eV": 2.18, "layer_magnetic_order": "none", "layer_thickness_between_outermost_nuclei_Å": 5.18, "layer_strain_when_freed_percent": {"least": -0.9, "greatest": 0.2}, "layer_spacing_in_the_crystal_Å": 5.32, "shortest_contact_between_layers_Å": 2.84}, "ground_state": {"method": "r²SCAN+rVV10", "program": "dft", "energy_above_hull_meV_per_atom": 0, "magnetic_order": "none"}, "notes_on_the_results": {"notes": ["The layer changes its shape when it's freed, with atoms moving by up to 1.2 Å.", "The layer's gap comes out indirect, with its valence top at Γ and its conduction bottom at Y, but by under 0.1 eV, too little for the method to settle.", "In HSE06, by the DFT code, at the same positions and without spin–orbit coupling, the layer's gap is 4.11 eV, direct or nearly so. The crystal's gap in HSE06 is 3.58 eV.", "In the DFT code's r²SCAN+rVV10, the layer's gap is 3.39 eV with spin–orbit coupling and 3.56 eV without.", "The shortest contact between the crystal's layers is Pb–O, which may be partly a chemical bond, unlike those in the van der Waals crystals of our tests."]}, "run_times": {"this_property": ["r²SCAN+rVV10 single point, 9 runs (18 atoms): from 28 s (6 k-points, cell with vacuum) to 62 s (12 k-points, cell with vacuum) on 4 vCPUs (AMD EPYC), summing to 6.3 min.", "r²SCAN+rVV10 relaxation in a fixed cell, 4 runs (18 atoms, 12 k-points, cell with vacuum): from 19 s (5 steps) to 38 s (11 steps) on 16 vCPUs (AMD EPYC), summing to 1.7 min.", "r²SCAN+rVV10 single point with band energies, 4 runs (18 atoms, cell with vacuum): from 23 s (8 k-points, bands at 20 k-points) to 57 s (12 k-points, bands at 35 k-points) on 16 vCPUs (AMD EPYC), summing to 2.4 min.", "HSE06 single point with band energies (18 atoms, 6 k-points, bands at 2 k-points, cell with vacuum): 39 s on 32 vCPUs (AMD EPYC).", "HSE06 single point with band energies (18 atoms, 16 k-points, bands at 1 k-point): 31 s on 16 vCPUs (AMD EPYC).", "r²SCAN+rVV10+SOC single point with band energies, 2 runs (18 atoms, 6 k-points, cell with vacuum): 64 s (bands at 10 k-points) and 67 s (with a search for the band edges over many further k-points) on 16 vCPUs (AMD EPYC).", "Together these used 2.6 vCPU-hours."]}}